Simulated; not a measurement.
{"property": "core-level binding energies and their shifts (XPS)", "surface": "bare monoclinic HfO₂(001)", "species": "GeH4 (germane), adsorbed whole. 1 of its H is bonded to 1 Hf of the surface.", "structure_from": "r²SCAN+rVV10 in our DFT code relaxed it, after a search with a learned potential. It's the lowest structure found in which the adsorbate stays whole, but the search also met a lower product of a reaction. In that functional it lies at -0.55 eV from the clean slab and the free adsorbate.", "series": ["Core levels after adsorption of the hydrides of Ge, As, Se and Br on bare monoclinic HfO₂(001), changing the element", "Core levels after adsorption of the compounds MH4 on bare monoclinic HfO₂(001), changing the central atom M", "Core levels after adsorption of GeH4 on monoclinic HfO₂(001), changing how the surface is ended"], "slab": "The slab was cut from the bulk crystal, with 4 trilayers, of which the lowest is held. Its back is bare and relaxed. Here its cell has 64 O, 32 Hf, Ge and 4 H in all, on 1.06 nm², which makes 0.95 of the added species per nm². The clean face is metastable, as a rearranged form of a slab of 96 atoms lies about 0.4 eV lower in r²SCAN+rVV10.", "definition": "A binding energy is the energy that takes one electron out of that atom's core shell, with the other electrons relaxed and the nuclei held, as in the main line of an X-ray photoelectron spectrum (XPS). It counts from the clean face's vacuum level, with the substrate's own lines held where they are on the clean face, as spectra are aligned in practice. A measured spectrum counts from the sample's Fermi level, and so lies several eV lower, so it's the distances between the lines here, the substrate's included, that compare with one. A shift is this line less the other, so that a positive one is a higher binding energy. Its initial-state part is the change in the depth of the shell's Kohn–Sham level without a hole, and its final-state part is the rest, which is negative where the hole is better screened. Satellites, multiplets and vibrations are left out.", "method": "Plane-wave PAW DFT in VASP 6.6.1, in r²SCAN, HSE06 and PBEsol, all on that one structure, with a cutoff of 450 eV, real-space projectors, Gaussian smearing of 0.05 eV, the Γ point, and the Coulomb kernel cut off across the vacuum. The PAW files are O, Hf_sv_GW, Ge_d and H. Each energy is the difference of two self-consistent total energies, with and without the hole (ΔSCF). The hole is spherical and has no spin, and the rest of the core is frozen. The runs have no spin. The electron leaves the slab. Our own classical correction turns the thin slab, with a hole in every cell, into a thick solid with one hole. It treats the hole as a charge in a layered dielectric (after Komsa and Pasquarello, Phys. Rev. Lett. 110, 095505, 2013), whose permittivity is the slab's own answer to a field in r²SCAN. With a hole the bands' fillings are held, with few or no empty bands, so VASP's warnings of too few bands and of their order are expected. The energy is minimised until a step gains under 3 meV, or for at most 16 steps (twice, if those still gain over 30), in PBEsol from the ground state's orbitals, and then in each other functional from the last one's. That aims at the state which grows out of the ground state, though where the hole pulls an empty level down, electrons can drift into it. Ge's 3d shell is in the valence, so a hole in its 3p shell stands in for one in 3d. Charges are Bader's, from critic2, and count the hole's own. They're only a rough guide to a shift, since a hole makes its atom's basin swell, and the border between two atoms of one element moves easily. So a species' gain of Bader electrons overstates what the hole draws from the slab, most of all where its atom is bonded to the surface. A bond here is a distance within about 0.4 Å of the sum of two covalent radii.", "scale": "The calculation gives only differences, so each functional is made to match one measured line of each element, which no shift depends on: Ge 3d5/2 at 36.85 eV in GeH4 gas (our estimate from the unresolved doublet's 36.9 eV in Perry and Jolly, 1973, on a later calibration); Hf 4f7/2 at 14.2 eV from the Fermi level in hafnium (as given by the X-Ray Data Booklet), with HSE06 made to match r²SCAN on HfCl4 gas instead; O 1s at 539.9 eV in H2O gas (as given by Ozaki et al., 2016). ", "known_errors": "Our lab check was on OH, water and small molecules on oxides, half of them on TiO₂. r²SCAN missed 14 measured shifts between two lines of one element in one sample by 0.30 eV on average, or 11% of their mean size (HSE06 by 0.31 eV and PBEsol by 0.29 eV), and by 1.1 at most, and had the right sign in 14 of the 14 of 0.2 eV or more. It missed 4 distances between lines of unlike elements by 0.34 eV on average, or 0.16% (HSE06 by 0.26 eV and PBEsol by 0.53 eV), and by 0.5 at most. That met our own marks. It had no case like this one, with such a species on this sort of substrate, so these values' errors may be larger. A transition metal's own line in a compound is less sure: r²SCAN missed 6 measured shifts of Ti, Cr, Fe and Co between gases by 0.45 eV on average, or 18% (HSE06 by 0.30 eV). The scale of Hf is set in a metallic crystal, and carries over to other materials less well. On such scales r²SCAN's binding energies of gases were off from measurements by -0.1 to +0.1 eV for Sn, -1.2 to -0.3 eV for Ti, -1.1 to -0.3 eV for Cr, +0.3 to +0.4 eV for Fe and +0.2 to +0.9 eV for Co (at most 0.3%), and no other element was tested. A distance between such a line and another element's has that error too, and shifts between like compounds should be surer. On the molecules by which we chose the PAW files, r²SCAN's shifts differed on average from those of all-electron PySCF, whose whole core relaxes, by 0.04 eV for Ge (1%; 5 molecules; 0.10 eV in the final-state part alone), 0.04 eV for Hf (2%; 3 molecules; 0.25 eV in the final-state part alone) and 0.03 eV for O (2%; 8 molecules; 0.05 eV in the final-state part alone). In tests on a few insulators and semiconductors, a line moved by 0.03 eV on average and 0.16 at most with the holes twice as far apart, at the same coverage (21 holes, in PBEsol); by 0.03 eV on average and 0.10 at most with a thicker slab (9 holes, in PBEsol); by 0.01 eV on average and 0.08 at most with a finer k-mesh (15 holes, in PBEsol); by 0.03 eV on average and 0.13 at most with a cutoff of 600 eV and exact projectors (9 holes, in r²SCAN). Between our thin slabs of one compound, the distance of the substrate's own lines from each other varies by up to about 0.4 eV (0.7 in SrTiO₃). No shift of a surface species from a free molecule was checked against measurements, and such a one also has the error of the face's vacuum level. The lines are for this coverage, and include the field of the species in the other cells. In three PBEsol tests outside metals, a quarter of the coverage moved a line by 0.14 to 0.37 eV, or 14 to 27% of the species' change to the vacuum level. A line also depends on its structure: bonds 0.02 Å shorter moved one molecule's Hf 4f by 0.22 eV.", "substrate": {"about": "Its own lines are of a hole on one atom near the clean slab's middle, which is only 5 Å under its outermost atoms, moved by their initial-state shifts to the mean of that element's atoms there.", "binding_energy_eV": {"Hf 4f7/2": {"r²SCAN": 22.11, "HSE06": 22.1, "PBEsol": 21.76}, "O 1s": {"r²SCAN": 536.05, "HSE06": 536.04, "PBEsol": 536.18}}, "standard_deviation_of_those_atoms'_levels_in_r²SCAN_eV": {"Hf": 0.02, "O": 0.19}, "electronic_permittivity_in_the_slab's_middle_in_r²SCAN": 4.2, "change_of_the_vacuum_level_from_the_clean_face's_in_r²SCAN_eV": -0.54}, "lines": [{"line": "Ge 3d5/2", "atom": "Ge1", "which_is": "Ge in GeH4, bonded to 4 H", "atoms_like_it_with_itself": 1, "bond_lengths_ang": {"H": [1.51, 1.52, 1.52, 1.56]}, "height_over_the_clean_face's_outermost_heavy_atom_ang": 2.1, "binding_energy_eV": {"r²SCAN": 36.69, "HSE06": 36.75, "PBEsol": 36.58}, "shifts": [{"from": "free GeH4's Ge bonded to 4 H", "eV": {"r²SCAN": -0.16, "HSE06": -0.1, "PBEsol": -0.27}, "initial-state_part_in_r²SCAN_eV": 1.31, "final-state_part_in_r²SCAN_eV": -1.47}], "in_r²SCAN": {"bader_charge_without_and_with_the_hole_e": [1.33, 1.37], "species'_gain_of_bader_electrons_with_the_hole": 0.16, "correction_for_the_hole's_images_already_included_eV": 3.4}}, {"line": "Hf 4f7/2", "atom": "Hf2", "which_is": "surface Hf bonded to 5 O and H", "atoms_like_it_with_itself": 1, "bond_lengths_ang": {"O": [1.97, 2.0, 2.06, 2.11, 2.26], "H": [2.26]}, "height_over_the_clean_face's_outermost_heavy_atom_ang": -0.9, "binding_energy_eV": {"r²SCAN": 22.12, "HSE06": 22.12, "PBEsol": 21.77}, "shifts": [{"from": "the substrate's own line", "eV": {"r²SCAN": 0.01, "HSE06": 0.02, "PBEsol": 0.01}, "initial-state_part_in_r²SCAN_eV": -0.11, "final-state_part_in_r²SCAN_eV": 0.12}], "in_r²SCAN": {"bader_charge_without_and_with_the_hole_e": [2.57, 2.69], "correction_for_the_hole's_images_already_included_eV": 2.92}}], "agreement_of_the_functionals": {"shifts_whose_sign_they_agree_on": 1, "shifts_whose_sign_they_disagree_on": 0, "other_shifts_within_0.1_eV_of_zero_in_one_or_more": 1, "their_mean_span": "0.09 eV, where the shifts are nearly zero"}, "clean_face's_top_atoms'_binding_energies_in_r²SCAN_eV": ["Hf bonded to 5 O, 0.9 Å deep: 22.14", "Hf bonded to 6 O, 1.1 Å deep: 21.97"], "structure": {"about": "In Å, with z along the outward normal. The atoms with lines are numbered, and the rest of the species and the slab's nearest atoms follow.", "cell_ang": [[10.179, 0.0, 0.0], [0.0, 10.368, 0.0], [0.0, 0.0, 23.0]], "atoms": ["Ge1 0.00 0.00 0.00", "Hf2 0.38 1.57 -2.97", "H -1.23 -0.20 0.86", "H -0.60 0.24 -1.42", "H 0.91 -1.21 -0.05", "H 0.73 1.28 0.36", "O 1.64 2.86 -3.74", "O -0.84 2.89 -2.10", "O -0.41 0.03 -4.10", "O 1.98 0.33 -2.39", "O -0.72 2.54 -4.68", "Hf -1.98 -1.05 -3.18", "O -0.86 -2.40 -2.09", "O -3.20 0.30 -2.36", "Hf 0.74 3.70 -5.56", "O 2.35 -0.28 -5.10", "Hf -2.00 4.14 -3.20", "Hf -1.53 1.10 -5.92"]}, "run_times": ["the ground state of a slab in VASP, in PBEsol and then r²SCAN and then HSE06, with its answer to a field (101 atoms): 3,068 s on 16 vCPUs (Intel Xeon).", "a core hole of a slab in VASP, in PBEsol and then r²SCAN and then HSE06, 2 runs (101 atoms): 1,270 to 1,308 s each on 16 vCPUs (AMD EPYC)."]}